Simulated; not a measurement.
{"formula": "EuTiSbO6", "space_group": "P312", "property": "Bader charges", "method": {"name": "r²SCAN, with Bader's analysis of the density", "program": "our DFT code", "known_error": "In our tests on over 100 crystals, our DFT code's and VASP's mean charges of an element differed by 0.01 e in the median, and by about 0.3 e at most, in perchlorates, where our DFT code's match a calculation with all the electrons."}, "notes": ["A Bader charge is not an oxidation state: in a salt it's usually smaller, and in an alloy it also counts how the atoms share the space.", "Our own script averages the atoms' charges, and gives any maximum of the density on a bond between two like atoms of a non-metal or metalloid to those atoms.", "The values leave out spin–orbit coupling.", "The remaining notes are on the crystal's structure and ground state.", "r²SCAN puts Eu's filled 4f levels too high, which narrows the gap of a compound of divalent Eu or closes it, and its volume can be 5% too small. It also binds trivalent Eu too weakly, by about 0.6 eV for each Eu atom beyond its usual error, in our test against measurement.", "Beside the open 4f shell of trivalent Ce, Eu or Yb, the gap in r²SCAN usually opens at the 4f levels, and was 4 to 8 times too narrow in our tests on five oxides.", "r²SCAN can choose the wrong magnetic order, or give one to a crystal that really has none."], "caution": "The crystal's structure or ground state is in some doubt; see the notes after the results.", "structure": {"cell": {"a": 5.194, "c": 4.974}, "sites": [["Eu", "1a", 0, 0, 0], ["Ti", "1d", "1/3", "2/3", 0.5], ["Sb", "1f", "2/3", "1/3", 0.5], ["O", "6l", 0.002, 0.3674, 0.2825]], "relaxed_in": "r²SCAN", "starting_structure": "a calculated one, made by putting other elements into a structure from the Materials Project or the Crystallography Open Database and relaxing it with the learned potential PET-OMat"}, "values": {"mean_charges_e": {"Eu": 2.23, "Ti": 2.36, "Sb": 3.07, "O": -1.28}, "mean_basin_volumes_Å3": {"Eu": 15.8, "Ti": 6.8, "Sb": 8.8, "O": 14.1}}, "ground_state": {"method": "r²SCAN", "program": "our DFT code", "energy_above_hull_meV_per_atom": 24, "magnetic_order": "ferromagnetic", "kind_of_order_is_decided_in_this_method": false}, "notes_on_the_results": {"notes": ["The remaining notes are on the crystal's structure and ground state.", "Its Eu has a moment of about 6 μB, which marks it as trivalent, or nearly so. The real trivalent ion has no moment in its ground state, since its orbital moment, which is left out here, cancels its spin. r²SCAN also puts its one empty majority-spin 4f level at or just above the Fermi level, which closes any real gap or makes it far too narrow.", "The magnetic order is undecided, since the lowest states are too close to rank with confidence.", "A distortion to a lower symmetry strains the crystal by up to 0.8% and shifts atoms by up to 0.02 Å, which is averaged out in the structure that is given."]}, "run_times": {"this_property": ["Our DFT code, r²SCAN single point with Bader charges (9 atoms, 320 k-points, spin-polarised): 45 s on 16 vCPUs (Intel Xeon)."]}}